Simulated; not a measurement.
{"formula": "Y2Rh2Sb", "space_group": "Immm", "property": "orbital make-up of the electronic states", "method": {"name": "r²SCAN, with Löwdin's projections of the states", "program": "our DFT code", "known_error": "In our tests on 61 crystals, our DFT code and VASP agreed within 0.05 eV on a centre and 1 point on a share nine times in ten, but another choice of orbitals often changes a share by 10 to 60% of itself, and typically moves a centre by 0.1 eV, or by 0.3 for an early metal's d and 0.7 for a metal's p."}, "notes": ["Our DFT code projects the states on free atoms' orbitals, made orthogonal by Löwdin's method, and our own script averages over energy, so counts and shares are approximate.", "A shell's centre is the mean energy of the middle 80% of its filled states, over all its element's atoms, and its marks are the means around their 10% and 90% points. Its count includes its share of the bonds, so a formally empty shell has one too.", "Energies are from the Fermi level, and states are counted down to −12 eV, or −17 for Y 4d, Sb 5s and Sb 5p. A shell may have gaps between its marks, so its centre is a mean and needn't be a level. Weight in a distant band can pull a mark far out, and the centre too.", "Densities of states are of both spins, and are converged to about 5%, except beside narrow peaks and in dips. Those at the Fermi level are averaged over about 0.1 eV, so beside a steep edge they take in its tail.", "The rest of the states lies in shells that aren't named, such as most elements' outer s, or in no orbital, as between the atoms. Most metals' empty p shells aren't projected on, so their neighbours' counts and shares take in part of that weight.", "The d shell of Y is wide enough to take in part of the neighbours' states, so its weight in the filled states and at the Fermi level can be too high.", "These states are calculated without spin–orbit coupling, which would split Sb 5p."], "structure": {"cell": {"a": 4.402, "b": 5.793, "c": 8.275}, "sites": [["Y", "4i", 0, 0, 0.2966], ["Rh", "4g", 0, 0.271, 0], ["Sb", "2b", 0, 0.5, 0.5]], "relaxed_in": "r²SCAN", "starting_structure": "a calculated one from the Alexandria database"}, "values": {"filled_shells": {"Y 4d": {"electrons_per_atom": 2.0, "centre_eV": -2.51, "lower_mark_eV": -5.8, "upper_mark_eV": -0.5}, "Rh 4d": {"electrons_per_atom": 8.5, "centre_eV": -2.4, "lower_mark_eV": -4.0, "upper_mark_eV": -1.0}, "Sb 5s": {"electrons_per_atom": 1.5, "centre_eV": -10.39, "lower_mark_eV": -10.7, "upper_mark_eV": -6.3}, "Sb 5p": {"electrons_per_atom": 3.6, "centre_eV": -3.73, "lower_mark_eV": -5.3, "upper_mark_eV": -0.7}}, "states_at_the_fermi_level_per_eV_per_atom": 0.39, "mean_states_per_eV_per_atom_in_ranges_from_the_fermi_level": {"−1.5 to 0 eV": 0.77, "−0.3 to 0 eV": 0.4, "0 to 0.3 eV": 0.42, "0 to 1.5 eV": 0.62}, "shares_at_the_fermi_level_percent": {"Y 4d": 44, "Rh 4d": 33, "Sb 5p": 12, "Sb 5s": 1, "the rest": 10}, "states_at_the_fermi_level_per_eV_per_atom_of_its_element": {"Y 4d": 0.43, "Rh 4d": 0.33, "Sb 5s": 0.017, "Sb 5p": 0.23}}, "ground_state": {"method": "r²SCAN", "program": "our DFT code", "energy_above_hull_meV_per_atom": 39, "magnetic_order": "none"}, "notes_on_the_results": {"notes": ["Within 1.5 eV of the Fermi level the density of states, per eV and atom and averaged over about 0.1 eV, is highest (1.08) at −1.25 eV. Within 1.5 eV of the Fermi level it is lowest (0.36) at −0.10 eV."]}, "run_times": {"this_property": ["Our DFT code, r²SCAN single point with density of states (5 atoms, 10×10×10 k-mesh, 19×19×19 k-mesh for the density of states): 25 s on 16 vCPUs (AMD EPYC)."]}}